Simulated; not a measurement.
{"formula": "La3BeAlS7", "space_group": "P6_3", "property": "point defect", "of": {"defect": "Mg on Al's site"}, "method": {"name": "r²SCAN supercell at one k-point, searched from several starting structures in PBEsol, corrected for its size, and set against HSE06's band edges", "program": "VASP 6.6.1, with our DFT code for the band edges and the permittivity, and pydefect 0.10.1 for the correction", "known_error": "Twenty-four acceptors' levels were 0.26 eV from measured ones on average, and mostly too deep; formation energies were 0.5 eV off for Schottky and Frenkel pairs, nearly all in halides, and a like calculation of neutral oxygen vacancies was 0.8 eV off."}, "notes": ["Charges from +1 to −1 were calculated, in a supercell of 48 atoms whose images lie 10.2 Å apart. There, at one mean-value k-point, away from Γ, VASP relaxed nine defect structures with PBEsol, and then, with r²SCAN, the best at each charge that the defect held. A relaxation stops, often at its first step in the second functional, once it is predicted to gain under 4 meV more in the first or 8 meV in the second, and that gain is counted. One that runs out of steps may have up to 50 meV left. The size correction (after Kumagai and Oba) uses a static permittivity of 16.6 to 19.7 by axis.", "The remaining notes are on the crystal's structure and ground state.", "The gap in r²SCAN is typically 20 to 30% too narrow, by our tests."], "caution": "Some of these results are doubtful; see the notes after them.", "structure": {"cell": {"a": 10.198, "c": 5.989}, "sites": [["La", "6c", 0.1411, 0.3916, 0], ["Be", "2b", "1/3", "2/3", 0.4126], ["Al", "2a", 0, 0, 0.2956], ["S", "2b", "1/3", "2/3", 0.7633], ["S", "6c", 0.0785, 0.2153, 0.5527], ["S", "6c", 0.1125, 0.5925, 0.2845]], "relaxed_in": "r²SCAN", "starting_structure": "a calculated one from the Materials Project"}, "values": {"host_band_gap_eV": 3.01, "stable_charges": [0, -1], "transition_levels": [{"charges": "0/-1", "above_valence_band_eV": 0.04, "below_conduction_band_eV": 2.97, "kind": "shallow acceptor"}], "formation_energy_with_fermi_level_at_valence_band_top_eV": {"+1": 1.42, "0": 0.83, "-1": 0.87}, "formation_energy_with_fermi_level_in_mid_gap_eV": -0.63, "growth_for_these_energies": {"favours_the_defect": "most", "chemical_potentials_from_elements_at_0_K_eV": {"Mg": -3.21, "Al": -2.98}, "in_equilibrium_with": ["the phases into which the crystal would decompose, in its place", "solid La₂S₃ from the Materials Project", "solid La₉Al₅S₂₁ from the Materials Project", "solid La₁₀S₁₉ from the Materials Project", "solid La₃MgAlS₇ from the Materials Project"]}}, "ground_state": {"method": "r²SCAN", "program": "our DFT code", "energy_above_hull_meV_per_atom": 66, "magnetic_order": "none"}, "notes_on_the_results": {"notes": ["Aligned by the mean electrostatic potential, HSE06's valence-band top lies 0.34 eV below r²SCAN's, and its conduction-band bottom 0.14 eV above r²SCAN's, whose gap is 2.53 eV with the supercell's settings. Unless it is said below, a deep level stays put while those edges move, so its depth changes by that edge's shift.", "The level (0/−1) is shallow: no deeper state of its hole was found by a search that began in PBEsol, and a hydrogen-like model with a calculated band mass of 0.81 free-electron masses binds it by roughly 0.036 eV. No positive state was found to be stable in the gap (though the crossing (+1/−1) lies only 0.27 eV inside the valence band).", "At a charge of −1, it has 6 S at 2.54 to 2.57 Å and 2 Al at 2.96 to 2.99 Å, where Al had 6 S at 2.41 to 2.46 Å and 2 Al at 2.99 Å.", "At a charge of +1 it or the atoms near it can rearrange, but the best such structure that was found misses being stable by 0.58 eV where it comes nearest: it has 6 S at 2.41 to 2.60 Å and 1 Al at 2.82 Å, where Al had 6 S at 2.41 to 2.46 Å and 1 Al at 2.99 Å, and lies 0.3 Å off the site, and two S have formed a bond of 2.17 Å.", "These energies put the crystal 65 meV per atom above its competing phases of other formulas, so it is taken as level with them, which narrows the chemical potentials' range or fixes them.", "Much of the conduction-band bottom lies on La, whose 4f levels r²SCAN misplaces, so the defect's levels are less sure than usual.", "With the Fermi level less than 2.14 eV below the conduction-band bottom its energy is below zero, so it would form until it had pushed the Fermi level back. No growth is in equilibrium with so unstable a crystal. Its own atoms' chemical potentials are on average 0.07 eV higher than those that are used, and one element's may be many times that, which would shift the formation energies, but not the levels.", "Only the nearest neighbours are listed, so longer bonds may be left out. HSE06 often makes so wide a gap too narrow, by a few tenths of an eV or, in the widest, by over 2 eV, so levels may lie further from one edge or both than is given, and one just inside the true gap may be missed. The edges' error also passes into the formation energies of charged states, and of those with a shallow or localised carrier.", "The remaining notes are on the crystal's structure and ground state.", "The crystal lies 66 meV per atom above another structure of this formula, one from the Materials Project in space group P6_3 too but with its atoms arranged differently."]}, "run_times": {"this_property": ["Our DFT code, r²SCAN single point (24 atoms, 36 k-points): 31 s on 4 vCPUs (Intel Xeon).", "Our DFT code, HSE06 single point with band energies (24 atoms, 36 k-points, bands at 2 k-points): 1.7 min on 32 vCPUs (AMD EPYC).", "Our DFT code, r²SCAN single point with band energies (24 atoms, 45 k-points, bands at 4 k-points): 39 s on 4 vCPUs (Intel Xeon).", "Our DFT code, r²SCAN DFPT Γ-point phonons, permittivity and Born charges with their ground state (24 atoms, 45 k-points, further k-points of its own for the field's response): 2.8 min on 16 vCPUs (Intel Xeon).", "pydefect, finite-size charge corrections, 13 runs: 1 to 2 s each on 4 vCPUs (AMD EPYC), summing to 23 s.", "Its runs, timed or not, include those on the perfect crystal, and any on an element, but not those behind its hull of competing phases."]}}